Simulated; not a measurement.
{"formula": "V3Ni", "space_group": "Pm-3n", "property": "dilute substitutional solute", "of": {"solute": "W"}, "method": {"name": "r²SCAN supercell, relaxed in a fixed cell and corrected for its strain", "program": "dft", "known_error": "In pure non-magnetic metals, plain r²SCAN missed 22 measured heats of solution by 0.13 eV on average and up to 0.5, 32 changes of volume by 0.6 Å³ and up to 3.8, with transition metals' the worst, and 18 bindings with a vacancy by 0.07 eV and up to 0.2, and all three heats at saturation were 0.3 to 0.7 eV too high; no compound was checked; no magnet was checked in this functional."}, "notes": ["One atom of W took the place of one of Ni or V in an antiferromagnetic supercell of 64 atoms that repeats every 9.3 Å, and the atoms were relaxed in the fixed cell. Each of three unlike sites was calculated."], "caution": "The crystal's structure or ground state is in some doubt; see the notes after the results.", "values": {"replaces": "Ni", "heat_of_solution_from_its_element_eV": 0.14, "chemical_potential_of_the_replaced_atom_for_that_heat_from_its_element_eV": -0.68, "heat_of_solution_at_saturation_eV": 0.33, "change_of_volume_Å3_per_solute_atom": 6.5}, "structure": {"cell": {"a": 4.641}, "sites": [["V", "6c", 0.25, 0, 0.5], ["Ni", "2a", 0, 0, 0]], "relaxed_in": "r²SCAN", "starting_structure": "a calculated one from the Materials Project"}, "ground_state": {"method": "r²SCAN", "program": "dft", "energy_above_hull_meV_per_atom": 0, "magnetic_order": "antiferromagnetic"}, "notes_on_the_results": {"notes": ["Its heat of solution on Ni is 0.14 eV, counted from bcc W (space group Im-3m). That is for the growth of the host that favours the solute most, with a chemical potential, counted from the element at 0 K, of −0.68 eV for Ni, in equilibrium with elemental V. The heat would be 0.36 eV on V and 0.37 eV on V, in the growth that favours each. So those differences needn't be site preferences. The W prefers the site of Ni to that of V by 0.35 eV where the host is grown poorest in Ni, and the site of V to that of Ni by 0.18 eV where it is poorest in V. At saturation the heat on Ni is 0.33 eV, with chemical potentials, counted from the elements at 0 K, of −0.15 eV for W and −0.64 eV for Ni, in equilibrium with solid V₂W from Alexandria and solid V₉W (structure by analogy). That heat depends on how stable solid V₂W and solid V₉W really are, for which only a predicted structure was used. The higher the heat at saturation, the less dissolves.", "With the W on Ni, relaxing moves the nearest atoms: 12 V by 0.04 Å outwards. The W stays on the site, and as nearest neighbours has 12 V at 2.64 Å. By the cell's stress and the host's bulk modulus, each atom of W would swell the crystal by 6.5 Å³, or 52% of a mean atom's volume. For the fixed cell's strain, 0.02 eV has been taken off its energy there. The W has next to no moment.", "On V the W would change the volume by +3.3 Å³, and has 10 V at 2.40 to 2.84 Å and 4 Ni at 2.62 Å. On V it would change the volume by +3.1 Å³, and has 10 V at 2.39 to 2.85 Å and 4 Ni at 2.62 Å.", "No site between the atoms was calculated. Each cell was relaxed again after the W had been pushed 0.3 Å off its place, so that no symmetry could hold it. That gained no more than 0.02 eV. A lower form may still have been missed. Zero-point motion and the entropy of vibrations are left out.", "The remaining notes are on the crystal's structure and ground state.", "DFT often gives a metal weak moments that the real one lacks, so this one's may not be real."]}, "run_times": {"this_property": ["Choice of a supercell: 3 s on 16 vCPUs (AMD EPYC).", "r²SCAN single point, 12 runs (spin-polarised): from 28 s (8 atoms, 2,048 k-points) to 30 min (64 atoms, 256 k-points) on 16 vCPUs (AMD EPYC), summing to 85 min.", "r²SCAN relaxation in a fixed cell, 9 runs (64 atoms, 3×3×3 k-mesh, spin-polarised): from 3.0 min (4 steps) to 29 min (7 steps) on 16 vCPUs (AMD EPYC), summing to 72 min.", "Together these used 42 vCPU-hours.", "Its runs, timed or not, include those on the perfect crystal, but not any shared ones behind its elements' energies and its competing phases."]}}